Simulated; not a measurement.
{"formula": "Al2S3", "space_group": "I4_1/amd", "property": "point defect", "of": {"defect": "Si on Al's site", "site": ["Al", "8c", 0, 0, 0]}, "method": {"name": "HSE06 supercell at one k-point, with the atoms held where r²SCAN left them after a search in PBEsol, and corrected for its size", "program": "VASP 6.6.1, with our DFT code for the band gap and the permittivities, and pydefect 0.10.1 for the correction"}, "notes": ["Only the nearest neighbours are listed, so longer bonds may be left out.", "The remaining notes are on the crystal's structure and ground state.", "The gap in r²SCAN is typically 20 to 30% too narrow, by our tests."], "caution": "Some of these results are doubtful; see the notes after them.", "values": {"host_band_gap_eV": 2.59, "stable_charges": null, "transition_levels": [{"charges": "+1/0", "above_valence_band_eV": null, "below_conduction_band_eV": null}, {"charges": "0/-1", "above_valence_band_eV": null, "below_conduction_band_eV": null}]}, "structure": {"origin_choice": 2, "cell": {"a": 7.049, "c": 29.966}, "sites": [["Al", "8c", 0, 0, 0], ["Al", "8e", 0, 0.25, 0.2047], ["Al", "16h", 0, 0.0204, 0.6683], ["S", "16h", 0, 0.0072, 0.7496], ["S", "16h", 0, 0.013, 0.078], ["S", "16h", 0, 0.0192, 0.4131]], "relaxed_in": "r²SCAN", "starting_structure": "a calculated one from the Materials Project"}, "ground_state": {"method": "r²SCAN", "program": "our DFT code", "energy_above_hull_meV_per_atom": 0, "magnetic_order": "none"}, "notes_on_the_results": {"notes": ["Charges from +1 to −1 were calculated, in a supercell of 80 atoms whose images lie 10.0 Å apart. There, at one mean-value k-point, away from Γ, VASP relaxed 13 defect structures with PBEsol, and then, with r²SCAN, the best at each charge that the defect held. A relaxation stops, often at its first step in the second functional, once it is predicted to gain under 4 meV more in the first or 8 meV in the second, and that gain is counted. One that runs out of steps may have up to 50 meV left. The size correction (after Kumagai and Oba) uses a static permittivity of 10.2 to 10.7 by axis. Of three sites it is on the one that is lowest at a charge of +1, by 0.01 and 0.04 eV in PBEsol. Its other charges were started only there, and on another site its levels may differ.", "VASP then ran HSE06 on four of the defect's structures and on the perfect cell, with the atoms held. Those are the states that were stable in r²SCAN or might become so, and the hybrid hasn't tested any other charge. The valence-band top is the perfect cell's highest level, moved by r²SCAN's step from its k-point to the true top, and the gap of 2.6 eV is HSE06's by our DFT code.", "As the Fermi level rises through the gap, the defect's charge seems to go from +1 to 0, then −1. (+1/0) isn't settled: at a charge of 0, the study in r²SCAN, with self-interaction taken out, traps its electron, and the hybrid binds it less than that study does, and by under 0.6 eV if at all, on a structure from that study. Whatever that state's energy, the charges +1 and −1 cross 2.26 eV above the valence-band top and 0.32 eV below the conduction-band bottom, so the donor level is at least that deep. (0/−1) isn't settled: at a charge of 0, the study in r²SCAN, with self-interaction taken out, traps its electron, and the hybrid binds it less than that study does, and by under 0.6 eV if at all, on a structure from that study. The charge of −1 may not be stable at all, since the state at a charge of 0 may lie lower.", "Counting from the valence-band top, the study from r²SCAN's energies, in the same gap, has (+1/0) at 1.79 eV. That study's energy at a charge of 0 isn't plain r²SCAN's, whose self-interaction tends to spread a carrier. The trapped electron's energy is taken from its orbital, as calculated in the same structure without that carrier. Not all of that study's levels are settled.", "At a charge of +1, it has 6 S at 2.23 to 2.39 Å, where Al had 6 S at 2.34 to 2.46 Å. At a charge of −1, it has 6 S at 2.48 to 2.52 Å, where Al had 6 S at 2.34 to 2.46 Å.", "With self-interaction taken out, the study in r²SCAN traps an electron 0.79 eV from the conduction-band bottom, at a charge of 0. Methods can differ by half an eV or more on such a carrier, even on one structure.", "These further numbers aren't settled. A state at a charge of 0 isn't counted, since a carrier is bound less than in r²SCAN with its self-interaction taken out. If it is counted, then by HSE06's own states, at +1, 0 and −1, (+1/0) lies 0.42 eV below the conduction-band bottom, and (0/−1) lies 0.23 eV below the conduction-band bottom.", "No starting structure put a second electron into the first one's distortion, so a state with two may lie lower than any here, which would deepen its level or add one.", "HSE06 often makes so wide a gap too narrow, by a few tenths of an eV or, in the widest, by over 2 eV, so levels may lie further from one edge or both than is given, and one just inside the true gap may be missed."], "on_the_method": {"known_error": "Twenty donors' levels were 0.13 eV from measured ones on average, but the eight deeper than 0.1 eV were 0.3 off and the worst 1.2."}}, "run_times": {"this_property": ["Our DFT code, r²SCAN single point (40 atoms, 25 k-points): 17 s on 4 vCPUs (AMD EPYC).", "Our DFT code, HSE06 single point with band energies (40 atoms, 25 k-points, bands at 1 k-point): 2.5 min on 32 vCPUs (AMD EPYC).", "Our DFT code, r²SCAN single point with band energies (40 atoms, 25 k-points, bands at 4 k-points): 9 s on 16 vCPUs (AMD EPYC).", "Our DFT code, r²SCAN DFPT Γ-point phonons, permittivity and Born charges with their ground state (40 atoms, 25 k-points, further k-points of its own for the field's response): 2.0 min on 16 vCPUs (AMD EPYC).", "pydefect, finite-size charge corrections, 19 runs: 2 to 6 s each on 4 vCPUs, summing to 56 s.", "Its runs, timed or not, include those on the perfect crystal, and the semilocal search for the defect's structures."]}}